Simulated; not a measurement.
{"formula": "YTaO4", "space_group": "P2/c", "property": "an insulator's gap by GW with its levels iterated, and r²SCAN's screening held", "method": {"name": "evGW₀, starting from the crystal as relaxed in r²SCAN", "program": "VASP 6.6.1; our DFT code", "as_run": ["evGW₀, by VASP on top of our DFT code's G₀W₀, on the structure that r²SCAN relaxed in our DFT code, without spin–orbit coupling or phonons. The levels in G are iterated, while the orbitals and the screening stay r²SCAN's."], "by_quantity": ["band gap, least direct gap: evGW₀"], "in_general": "The quasiparticle levels are put back into the Green's function until they reproduce themselves, while the orbitals and the screening stay r²SCAN's. That suits s and p semiconductors, and fails where r²SCAN's bands are poor. Spin–orbit coupling and phonons are left out. On nine simple solids it missed measured gaps, with phonons' effect removed, by 0.1 eV on average and 0.4 at worst. Our DFT code calculates the first step and VASP the further cycles. Our own scripts extrapolate the first step in plane waves and k-points, add the cycles' change, and interpolate onto denser bands."}, "notes": ["evGW₀, by VASP on top of our DFT code's G₀W₀, on the structure that r²SCAN relaxed in our DFT code, without spin–orbit coupling or phonons. The levels in G are iterated, while the orbitals and the screening stay r²SCAN's."], "values": {"band_gap_by_evGW₀_in_eV": 6.58, "least_direct_gap_by_evGW₀_in_eV": 7.02}, "structure": {"cell": {"a": 5.115, "b": 5.459, "c": 5.305, "beta": 96.46}, "sites": [["Y", "2e", 0, 0.234, 0.25], ["Ta", "2f", 0.5, 0.6947, 0.25], ["O", "4g", 0.2512, 0.0841, 0.5994], ["O", "4g", 0.2683, 0.4367, 0.9925]], "relaxed_in": "r²SCAN", "starting_structure": "a measured one from the Crystallography Open Database"}, "notes_on_the_results": {"notes": ["Band gap by evGW₀: 6.58 eV, indirect, from Γ to a point near k = (0.34, 0.5, 0.36). The least direct gap is 7.02 eV, at a point near k = (0.23, 0.29, 0.26). Here k is in the reciprocal axes of the conventional cell.", "Between the two edge states r²SCAN gives a gap of 4.59 eV, one step of GW from it gives 6.30 and evGW₀ gives 6.58.", "One step keeps only the share Z of the correction, 0.77 at the top and 0.82 at the bottom, and iterating the levels restores part of the rest.", "Convergence: the first step is our DFT code's, extrapolated in its k-mesh and basis, with a remainder that is fitted to higher cutoffs in small cells. What the cycles add to it is VASP's, on 16 k-points with the screening cut off at 100 eV. The numerical error is about ±0.10 eV, its largest part from the first step's extrapolations.", "Spin–orbit coupling narrows r²SCAN's gap by 0.02 eV, which isn't included."], "on_the_method": {"caveats": ["The numerical error is about ±0.10 eV, its largest part from the first step's extrapolations."], "uncertainty_of_the_calculation": {"band gap": "0.1 eV"}}}, "run_times": {"this_calculation": ["Our DFT code, G₀W₀@r²SCAN quasiparticle energies with their ground state, 6 runs (12 atoms): from 9 s (4 k-points, 382 bands, 100 eV screening cutoff) to 1.8 min (4 k-points, 1,463 bands, 260 eV screening cutoff) on 4 vCPUs (AMD EPYC), summing to 4.2 min.", "Our DFT code, r²SCAN single point with band energies, 2 runs (12 atoms, 72 k-points): 8 s (bands at 3 k-points) and 10 s (bands at 10 k-points) on 4 vCPUs (AMD EPYC).", "Our DFT code, r²SCAN+SOC single point with band energies (12 atoms, 72 k-points, with a search for the band edges over many further k-points): 7 s on 16 vCPUs (AMD EPYC)."]}}